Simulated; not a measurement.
{"formula": "Ca2Ir3ZnGe4", "space_group": "P-4m2", "property": "Mössbauer parameters", "of": {"nucleus": "193Ir"}, "method": {"name": "r²SCAN", "program": "dft", "known_error": "These runs use's own PAW data, which differ from the ground state's."}, "notes": ["Spin–orbit coupling is left out, which can move the gradients at and beside Ir. In our tests it moved some heavy elements' by next to nothing, and Bi's in Bi₂Se₃ by over half."], "values": {"sites": {"Ir1": {"isomer_shift_mm_per_s": -0.12, "quadrupole_splitting_mm_per_s": -0.98, "Vzz_1e21_V_per_m2": -6.37, "asymmetry": 0, "Vzz_axis": "along c"}, "Ir2": {"isomer_shift_mm_per_s": 0.92, "quadrupole_splitting_mm_per_s": -1.68, "Vzz_1e21_V_per_m2": -10.6, "asymmetry": 0.44, "Vzz_axis": "along c (towards a neighbouring Ge)"}}, "mean_isomer_shift_mm_per_s": 0.57}, "structure": {"cell": {"a": 4.181, "c": 10.412}, "sites": [["Ca", "2g", 0, 0.5, 0.2533], ["Ir", "1a", 0, 0, 0], ["Ir", "2g", 0, 0.5, 0.627], ["Zn", "1b", 0.5, 0.5, 0], ["Ge", "1c", 0.5, 0.5, 0.5], ["Ge", "1d", 0, 0, 0.5], ["Ge", "2g", 0, 0.5, 0.8621]], "relaxed_in": "r²SCAN", "starting_structure": "a calculated one from the Alexandria database"}, "ground_state": {"method": "r²SCAN", "program": "dft", "energy_above_hull_meV_per_atom": 86, "magnetic_order": "none"}, "notes_on_the_results": {"notes": ["The parameters are for atoms at rest. Velocities are for the γ ray of 73 keV. The splitting has the sign of eQVzz, for the ground level's tabulated quadrupole moment Q of +751 mb (Stone, IAEA, INDC(NDS)-0833, 2021). A site's number counts its element's sites in the structure's order.", "By Löwdin's projections in the DFT code, Ir1's d orbitals hold 8.20 electrons, and dxy + dx²−y² − (dxz + dyz)/2 − dz² is −0.04, with z along the axis of Vzz; Ir2's d orbitals hold 8.17 electrons, and dxy + dx²−y² − (dxz + dyz)/2 − dz² is −0.01, with z along the axis of Vzz. These counts move charge from anions to cations, so they compare only between sites with like neighbours, and to about 0.03 electron. A positive imbalance makes Vzz more positive, but uneven p orbitals, which aren't counted, often outweigh it.", "The isomer shift is against Ir metal, from the density at the nucleus by a straight line that is fitted to the measured shifts of 7 sites. So few sites make the known error itself unsure, and five of them are complex ions, which we calculated in salts of our own choice."]}, "run_times": {"this_property": ["r²SCAN single point with electric field gradients (10 atoms, 2,250 k-points): 1.7 min on 4 vCPUs (Intel Xeon).", "r²SCAN single point with electric field gradients on a coarser k-mesh as a check (10 atoms, 968 k-points): 45 s on 4 vCPUs (Intel Xeon).", "r²SCAN single point (10 atoms, 486 k-points): 42 s on 4 vCPUs (Intel Xeon).", "Together these used 12 vCPU-minutes."]}}